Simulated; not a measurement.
{"material": "amorphous SiO₂/largely crystalline HfO₂ with an oxide layer of 50% La and 50% Th", "family": "dipole layers between amorphous silica and largely crystalline hafnia", "design": {"dopant": "Th", "codopant": "La", "share": 50}, "added_cations_1e14_per_cm2": {"La": 3.63, "Th": 3.63}, "method": "Learned potentials made this structure. NEP89 quenched the two films, and PET-MAD relaxed them, and then, with every mass set to 25 u, melted the middle of the stack at 5000 K, held it at 3200 K for 4.5 ps, cooled it to 1400 K in 9 ps and then to 100 K, and relaxed it. r²SCAN at 500 eV (PAW, Γ point, dipole correction) then relaxed it for up to 12 steps, towards 0.12 eV/Å. Atoms tagged 0 stayed where the potentials put them, and those tagged 2 moved as one body. The undoped stacks' and crystalline oxides' values were calculated beforehand in the DFT code, with the same PAW files. A threshold shift is the vacuum step of a blank, which is the same stack with a layer of HfO₂, less this stack's.", "check_against_measurements": "This method missed its check: for six elements, differences between mean shifts were 0.32 V off, where 0.25 was allowed and predicting no change gives 0.44. That supports a large change's direction, and not its size. The other quantities are unchecked. No measured shift was compared for Th.", "limits": "There is no silicon channel, gate metal or fixed charge, and the layer was put at the interface by hand. The potentials have no explicit long-range electrostatics. PET-MAD's energies favour large dipoles more than r²SCAN's do, so it probably exaggerates differences between layers. The slab's free faces can set its gap. The melt's height is fixed by an assumed volume for each oxide, which the added thickness mostly repeats.", "note": "This is one small glass. Its step scatters from glass to glass by 0.6 to 1.2 V, depending on the layer, so only the mean of many is a prediction. A state's shares are as the DFT code divides it among the atoms, and another division would give other shares.", "zero_of_the_shifts": "The blank only adds HfO₂ to HfO₂, which should shift nothing, yet its vacuum step lies 0.26 ± 0.05 V from that of the stack with no layer, for an unknown cause. So the zero of these shifts is unsure by about that much, and those from the blank were mostly more negative than the measured ones.", "threshold_shift_of_all_cells_V": {"mean": -0.472, "standard_error": 0.069, "cells": 128, "mean_from_the_stack_with_no_layer": -0.207}, "r2SCAN": {"vacuum_step_hafnia_less_silica_eV": -0.286, "slab_gap_eV": 3.778, "highest_filled_state_shares": {"O": 0.91, "Si": 0.0, "Hf": 0.03, "Th": 0.06, "La": 0.0}, "lowest_empty_state_shares": {"O": 0.6, "Si": 0.31, "Hf": 0.0, "Th": 0.02, "La": 0.07}, "threshold_shift_V": -1.359, "largest_force_left_eV_per_angstrom": 0.091, "dopants": {"La": {"effective_coordination_number": 4.56, "oxygen_bond_angstrom": 2.373, "share_of_its_oxygens_on_Si": 0.72, "share_of_its_oxygens_on_Hf": 0.44}, "Th": {"effective_coordination_number": 5.78, "oxygen_bond_angstrom": 2.345, "share_of_its_oxygens_on_Si": 0.32, "share_of_its_oxygens_on_Hf": 0.77}}, "Si_O_Si_bridges": 39, "oxygens_on_one_Si": 17, "O_O_bonds": 0}, "structure_from_the_learned_potentials": {"cell_angstrom": [10.5, 10.5, 30.0], "elements": "O Si Si O O Si Si O O Si O O Si O O O O O Si O O O O O O O O O Si O O Si O O O Si Si O O O Si O O O Si O O Si O O Si Si Si O Si O O O O Si O O Si Si Si O Si Si O O O O O O Hf O Hf Hf O O O O Hf Hf O Hf O O O O O O Hf Hf O O Hf Hf O O Hf O O Hf Hf O O O O Hf Hf O O Hf O O Hf O O O O O Hf O O Hf O Hf O Hf O O O O Hf O O O Hf O O O O Hf Th Th La Th O La O O Th O O La La O O O O O O O O O", "tags": "0111010000010110100011110101010100000000111101111010001110010101110110011122112221212211122212112211221222211112112111221212121112222212112211211111111111111111111111", "positions_angstrom": [[0.079, 10.281, 7.815], [4.849, 7.006, 14.978], [7.873, 8.901, 10.89], [1.163, 3.741, 10.016], [1.404, 2.57, 7.612], [6.895, 3.054, 9.266], [5.028, 10.358, 7.18], [2.867, 2.865, 5.501], [10.083, 4.404, 7.835], [9.795, 4.608, 6.224], [2.537, 8.238, 8.584], [8.486, 3.133, 9.793], [1.362, 2.436, 5.99], [9.56, 7.844, 16.464], [3.734, 10.268, 13.536], [9.0, 10.304, 5.656], [9.063, 9.447, 11.907], [5.268, 10.115, 8.759], [1.043, 3.939, 8.411], [8.203, 4.44, 5.872], [8.525, 9.252, 9.41], [5.26, 5.954, 11.952], [0.872, 0.056, 12.526], [0.755, 8.898, 10.384], [4.459, 1.349, 6.876], [3.434, 7.075, 14.225], [0.972, 0.906, 5.6], [4.11, 0.361, 10.942], [0.024, 10.211, 6.178], [6.839, 2.098, 15.06], [4.045, 9.175, 6.647], [8.753, 3.862, 11.176], [6.815, 3.069, 7.656], [0.403, 8.743, 5.657], [2.076, 5.134, 8.017], [9.358, 0.05, 8.868], [3.682, 5.298, 8.238], [0.218, 3.483, 5.463], [10.279, 6.094, 5.774], [7.656, 1.917, 5.537], [4.979, 4.796, 10.894], [9.866, 4.98, 11.302], [6.579, 10.468, 20.26], [6.338, 4.403, 9.984], [0.621, 7.326, 6.397], [3.934, 5.429, 9.805], [4.414, 3.403, 11.425], [5.508, 0.316, 10.188], [6.482, 9.797, 11.062], [2.228, 7.192, 6.186], [0.587, 7.909, 15.848], [4.264, 2.882, 6.347], [7.805, 0.562, 6.402], [8.265, 0.832, 7.947], [10.455, 9.99, 11.298], [6.256, 1.73, 9.906], [7.583, 7.404, 11.247], [6.435, 10.212, 6.397], [4.238, 3.925, 7.605], [1.033, 5.045, 11.085], [4.31, 6.599, 7.485], [1.259, 6.444, 10.29], [3.308, 7.849, 7.195], [0.535, 10.363, 14.209], [1.146, 7.738, 9.293], [10.069, 0.689, 10.211], [7.058, 3.302, 6.085], [3.346, 0.799, 14.698], [1.904, 4.668, 12.332], [5.545, 3.432, 5.468], [0.199, 7.421, 7.981], [1.262, 7.579, 19.704], [9.0, 9.225, 18.926], [2.14, 5.123, 19.536], [4.153, 3.772, 23.011], [0.271, 3.775, 24.486], [5.143, 9.047, 20.364], [5.806, 5.082, 16.878], [5.569, 5.527, 22.528], [3.039, 5.522, 22.723], [2.713, 0.271, 24.534], [9.96, 3.771, 20.703], [6.817, 2.022, 24.112], [0.358, 5.699, 20.276], [8.29, 5.523, 22.723], [6.818, 9.021, 24.112], [4.554, 3.535, 16.492], [2.179, 2.608, 16.97], [6.901, 3.485, 17.53], [7.962, 7.271, 24.535], [5.522, 3.775, 24.483], [5.566, 2.025, 22.526], [3.159, 3.73, 18.34], [1.568, 9.02, 24.113], [0.558, 3.349, 14.396], [9.852, 5.471, 18.577], [1.568, 5.521, 24.114], [4.154, 7.273, 23.012], [6.301, 7.636, 19.436], [0.746, 6.295, 15.519], [1.568, 2.022, 24.111], [0.272, 0.275, 24.485], [1.171, 10.475, 19.605], [9.405, 3.772, 23.012], [9.404, 7.274, 23.012], [0.271, 7.277, 24.488], [0.317, 2.026, 22.528], [5.866, 7.951, 14.08], [9.528, 0.334, 20.937], [9.458, 5.684, 16.439], [5.698, 5.681, 20.384], [3.04, 9.021, 22.723], [2.678, 5.292, 16.993], [8.558, 3.781, 18.83], [7.963, 0.271, 24.534], [4.684, 3.79, 20.801], [8.175, 0.581, 19.234], [4.521, 1.904, 18.561], [2.712, 7.269, 24.536], [3.039, 2.024, 22.722], [7.419, 5.039, 19.905], [8.289, 9.023, 22.723], [5.844, 1.874, 16.697], [2.714, 3.772, 24.537], [9.58, 7.216, 20.952], [9.403, 0.273, 23.01], [2.137, 2.374, 19.554], [5.435, 1.908, 20.408], [7.319, 2.362, 19.863], [4.153, 0.273, 23.011], [5.521, 0.277, 24.484], [0.319, 5.527, 22.529], [8.29, 2.023, 22.722], [5.521, 7.276, 24.487], [10.423, 8.959, 20.314], [0.318, 9.026, 22.528], [4.18, 0.346, 20.942], [8.684, 5.14, 14.682], [6.818, 5.521, 24.113], [5.568, 9.026, 22.529], [4.236, 7.234, 20.877], [4.741, 5.316, 18.608], [7.964, 3.771, 24.536], [0.437, 1.886, 20.386], [8.924, 2.748, 14.788], [3.007, 7.128, 18.328], [2.772, 2.086, 11.809], [2.323, 4.312, 14.988], [9.694, 0.616, 14.547], [7.343, 8.373, 17.452], [9.385, 3.699, 16.829], [3.933, 9.254, 18.726], [2.571, 0.529, 17.95], [4.951, 7.228, 16.602], [0.545, 8.766, 14.455], [4.25, 8.434, 12.429], [7.279, 6.126, 13.18], [3.314, 2.305, 14.064], [4.206, 0.657, 16.071], [9.675, 1.947, 18.82], [7.958, 3.582, 12.472], [1.779, 0.444, 15.11], [5.541, 5.504, 14.869], [7.552, 6.121, 17.012], [7.11, 0.418, 17.51], [1.701, 8.488, 16.887]]}, "structure_after_r2SCAN": {"cell_angstrom": [10.5, 10.5, 30.0], "elements": "O Si Si O O Si Si O O Si O O Si O O O O O Si O O O O O O O O O Si O O Si O O O Si Si O O O Si O O O Si O O Si O O Si Si Si O Si O O O O Si O O Si Si Si O Si Si O O O O O O Hf O Hf Hf O O O O Hf Hf O Hf O O O O O O Hf Hf O O Hf Hf O O Hf O O Hf Hf O O O O Hf Hf O O Hf O O Hf O O O O O Hf O O Hf O Hf O Hf O O O O Hf O O O Hf O O O O Hf Th Th La Th O La O O Th O O La La O O O O O O O O O", "tags": "0111010000010110100011110101010100000000111101111010001110010101110110011122112221212211122212112211221222211112112111221212121112222212112211211111111111111111111111", "positions_angstrom": [[0.079, 10.281, 7.815], [4.432, 7.397, 14.986], [7.881, 8.895, 10.852], [1.148, 3.766, 10.014], [1.404, 2.57, 7.612], [6.859, 3.133, 9.272], [5.028, 10.358, 7.18], [2.867, 2.865, 5.501], [10.083, 4.404, 7.835], [9.795, 4.608, 6.224], [2.537, 8.238, 8.584], [8.421, 3.243, 9.843], [1.362, 2.436, 5.99], [9.013, 8.143, 16.434], [3.484, 10.697, 13.495], [9.0, 10.304, 5.656], [9.038, 9.489, 11.868], [5.268, 10.115, 8.759], [1.043, 3.939, 8.411], [8.203, 4.44, 5.872], [8.543, 9.232, 9.372], [5.169, 6.183, 11.85], [0.769, 0.162, 12.523], [0.766, 8.953, 10.378], [4.459, 1.349, 6.876], [3.091, 7.634, 14.137], [0.972, 0.906, 5.6], [4.145, 0.423, 10.936], [0.024, 10.211, 6.178], [6.404, 2.398, 15.1], [4.045, 9.175, 6.647], [8.603, 4.099, 11.174], [6.815, 3.069, 7.656], [0.403, 8.743, 5.657], [2.076, 5.134, 8.017], [9.358, 0.05, 8.868], [3.682, 5.298, 8.238], [0.218, 3.483, 5.463], [10.279, 6.094, 5.774], [7.656, 1.917, 5.537], [4.967, 4.92, 10.906], [9.842, 5.06, 11.269], [5.987, 10.794, 20.297], [6.275, 4.511, 9.914], [0.621, 7.326, 6.397], [3.854, 5.39, 9.807], [4.54, 3.54, 11.574], [5.536, 0.354, 10.168], [6.512, 9.829, 11.013], [2.228, 7.192, 6.186], [0.068, 8.196, 15.896], [4.264, 2.882, 6.347], [7.805, 0.562, 6.402], [8.265, 0.832, 7.947], [10.427, 10.044, 11.281], [6.228, 1.789, 9.879], [7.628, 7.4, 11.236], [6.435, 10.212, 6.397], [4.238, 3.925, 7.605], [0.991, 5.075, 11.078], [4.31, 6.599, 7.485], [1.249, 6.478, 10.289], [3.308, 7.849, 7.195], [0.216, 10.577, 14.15], [1.135, 7.765, 9.299], [10.037, 0.727, 10.185], [7.058, 3.302, 6.085], [2.975, 1.045, 14.756], [1.828, 4.682, 12.343], [5.545, 3.432, 5.468], [0.199, 7.421, 7.981], [0.658, 7.883, 19.737], [8.427, 9.544, 18.926], [1.546, 5.452, 19.583], [3.506, 4.097, 23.017], [-0.375, 4.1, 24.492], [4.558, 9.377, 20.385], [5.236, 5.412, 16.891], [4.922, 5.852, 22.534], [2.392, 5.847, 22.729], [2.066, 0.596, 24.54], [9.352, 4.088, 20.72], [6.17, 2.346, 24.118], [-0.254, 6.025, 20.312], [7.644, 5.847, 22.73], [6.171, 9.345, 24.118], [4.061, 3.842, 16.441], [1.706, 2.943, 17.024], [6.318, 3.833, 17.59], [7.316, 7.595, 24.541], [4.875, 4.1, 24.49], [4.919, 2.35, 22.532], [2.635, 4.064, 18.483], [0.921, 9.344, 24.119], [0.119, 3.634, 14.481], [9.273, 5.78, 18.595], [0.921, 5.846, 24.12], [3.508, 7.597, 23.019], [5.712, 7.952, 19.459], [0.279, 6.583, 15.648], [0.921, 2.346, 24.118], [-0.375, 0.6, 24.491], [0.582, 10.803, 19.645], [8.758, 4.097, 23.018], [8.757, 7.598, 23.018], [-0.376, 7.601, 24.494], [-0.33, 2.351, 22.534], [5.579, 8.28, 14.176], [8.915, 0.648, 20.952], [8.959, 5.958, 16.491], [5.139, 6.034, 20.404], [2.393, 9.346, 22.73], [2.244, 5.597, 17.07], [7.976, 4.083, 18.859], [7.316, 0.596, 24.54], [4.048, 4.107, 20.769], [7.589, 0.887, 19.266], [3.974, 2.244, 18.584], [2.066, 7.594, 24.542], [2.392, 2.348, 22.728], [6.844, 5.361, 19.934], [7.643, 9.347, 22.73], [5.372, 2.211, 16.712], [2.067, 4.096, 24.543], [8.958, 7.542, 20.959], [8.757, 0.598, 23.016], [1.545, 2.693, 19.591], [4.859, 2.228, 20.432], [6.74, 2.674, 19.892], [3.506, 0.598, 23.017], [4.874, 0.601, 24.49], [-0.328, 5.851, 22.535], [7.643, 2.348, 22.728], [4.874, 7.6, 24.493], [9.834, 9.277, 20.325], [-0.329, 9.35, 22.534], [3.569, 0.67, 20.938], [8.311, 5.368, 14.69], [6.172, 5.846, 24.119], [4.922, 9.35, 22.535], [3.626, 7.571, 20.881], [4.206, 5.646, 18.647], [7.317, 4.096, 24.542], [-0.163, 2.192, 20.402], [8.526, 3.014, 14.784], [2.425, 7.439, 18.378], [2.856, 2.242, 11.88], [1.927, 4.491, 15.124], [9.395, 0.92, 14.323], [6.803, 8.67, 17.443], [8.797, 3.975, 16.859], [3.364, 9.562, 18.735], [2.061, 0.858, 18.026], [4.446, 7.59, 16.612], [0.091, 8.999, 14.472], [4.049, 8.802, 12.412], [6.97, 6.443, 13.296], [2.91, 2.561, 14.166], [3.788, 0.905, 16.14], [9.088, 2.249, 18.84], [7.748, 3.905, 12.443], [1.428, 0.62, 15.118], [4.975, 5.847, 14.867], [7.015, 6.414, 16.915], [6.56, 0.714, 17.534], [1.131, 8.819, 16.961]]}, "run_times": ["melt and quench of 2 cells with the learned potential PET-MAD, 64 runs (166 atoms): 2,621 to 6,286 s each on 4 vCPUs (AMD EPYC, Intel Xeon).", "r²SCAN relaxation, 128 runs (166 atoms): 142 to 2,035 s each on 16 vCPUs (AMD EPYC, Intel Xeon).", "HSE06 single point, 4 runs (166 atoms): 445 to 639 s each on 16 vCPUs (AMD EPYC)."]}